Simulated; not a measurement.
{"formula": "C9H10Br3NO", "space_group": "P-1", "property": "effective masses", "method": {"name": "r²SCAN+rVV10 without spin–orbit coupling or phonons, as the bare bands' conductivity masses, averaged over each edge's carriers at 300 K", "program": "The DFT code and BoltzTraP2 26.3.1"}, "notes": ["A carrier's mass is the harmonic mean over directions.", "The distance to the next band is the least at one k-point, among the states within 0.1 eV of the edge.", "A density-of-states mass gives the effective density of states at 300 K, and can lie under the conductivity mass where a band isn't parabolic.", "Coordinates of k are in the reciprocal axes of the conventional cell.", "The remaining notes are on the crystal's structure and ground state.", "In a crystal of molecules, the gap in r²SCAN+rVV10 was typically 35 to 45% narrower than by G₀W₀ in our tests."], "values": {"electron_mass_mₑ": 3.3, "electron_masses_by_direction_mₑ": {"at 19° from [01−1]": 2.0, "at 25° from b": 3.7, "at 18° from a": 8.0}, "electron_density_of_states_mass_mₑ": 3.1, "effective_density_of_conduction_states_at_300_K_per_cm3": 1.4e+20, "conduction_bottom_at": "zone-boundary point k = (0.5, 0.5, 0)", "distance_to_the_next_conduction_band_eV": 0.16, "hole_mass_mₑ": 8.8, "hole_masses_by_direction_mₑ": {"at 13° from c": 5.3, "at 13° from the normal to the bc plane": 10, "at 26° from b": 18}, "hole_density_of_states_mass_mₑ": 6.9, "effective_density_of_valence_states_at_300_K_per_cm3": 4.5e+20, "valence_top_at": "zone-boundary point k = (0.5, 0.5, 0.5)", "distance_to_the_next_valence_band_eV": 0.13}, "structure": {"cell": {"a": 7.015, "b": 7.867, "c": 10.521, "alpha": 77.56, "beta": 79.49, "gamma": 66.96}, "sites": [["C", "2i", 0.0177, 0.4159, 0.2037], ["C", "2i", 0.0553, 0.1288, 0.7544], ["C", "2i", 0.1416, 0.5422, 0.677], ["C", "2i", 0.1491, 0.8303, 0.1552], ["C", "2i", 0.1599, 0.2488, 0.7899], ["C", "2i", 0.2079, 0.6299, 0.1342], ["C", "2i", 0.2432, 0.3601, 0.6772], ["C", "2i", 0.2547, 0.3197, 0.2306], ["C", "2i", 0.318, 0.478, 0.2419], ["H", "2i", -0.0008, 0.6524, 0.9618], ["H", "2i", 0.0251, 0.1711, 0.652], ["H", "2i", 0.1265, 0.924, 0.0614], ["H", "2i", 0.1526, -0.0195, 0.768], ["H", "2i", 0.2707, 0.8482, 0.1967], ["H", "2i", 0.254, 0.5199, 0.3384], ["H", "2i", 0.2827, 0.1618, 0.8527], ["H", "2i", 0.2985, 0.605, 0.0395], ["H", "2i", 0.3739, 0.2977, 0.608], ["H", "2i", 0.4864, 0.4404, 0.2311], ["O", "2i", 0.0443, 0.6796, 0.8666], ["N", "2i", 0.0057, 0.607, 0.1364], ["Br", "2i", 0.2194, 0.7288, 0.5612], ["Br", "2i", 0.3177, 0.1218, 0.3824], ["Br", "2i", 0.4177, 0.2051, 0.0762]], "relaxed_in": "r²SCAN+rVV10", "starting_structure": "a measured one from the Crystallography Open Database"}, "ground_state": {"method": "r²SCAN+rVV10", "program": "dft", "energy_above_hull_meV_per_atom": 275, "magnetic_order": "none"}, "notes_on_the_results": {"on_the_method": {"known_error": "We have no test on crystals of molecules or on bands as narrow as its electrons' and holes', whose masses depend strongly on the functional, and whose real carriers often hop as small polarons."}}, "run_times": {"this_property": ["r²SCAN+rVV10 single point with band energies, 5 runs (48 atoms, 18 k-points): from 10 s (bands at 20 k-points) to 2.1 min (bands at 320 k-points) on 16 vCPUs, summing to 4.8 min.", "BoltzTraP2, band interpolation and Boltzmann transport (48 atoms, 6 bands, 352 irreducible k-points): 8 s on 4 vCPUs (AMD EPYC).", "Together these used 78 vCPU-minutes."]}}